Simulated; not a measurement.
{"series": "Guests put into the same voids of amorphous Pd₈₀Si₂₀, in which only the guest changes", "guest": "Na", "host": "amorphous Pd₈₀Si₂₀", "what": "One extra Na atom, put in turn into each cell's roomiest void and the roomiest that lies 4.5 Å or more from that, and the lowest way that was found out of the place in which it comes to rest. That can be the site of a host atom, which it has pushed away. These are single hops, often uphill or with neighbours moving too, and not a path across the film.", "method": "Plane-wave PAW DFT in our DFT code, in neutral cells at the host's own lattice, with a Gaussian smearing of 0.1 eV and no vibrational terms. r²SCAN relaxed the atoms to about 0.025 eV/Å, and ran climbing-image elastic bands to 0.06, at the one k-point (¼, ¼, ¼) and without the program's default test that a top has only one unstable direction. Its energies are single points with a search for lower electronic states, on a shifted 2×2×2 mesh, with a smooth cutoff centred on 510 eV, and are extrapolated to no smearing. PBEsol and RPBE have the same structures, scaled to the host's volume in that functional, with no relaxation or search of their own, so a very low barrier can come out negative. They start from r²SCAN's state, or for a foreign guest from V to Ni afresh, with a moment on it.", "search": "The learned potential PET-MAD-S 1.6 let the guest fall, up to six times, to any lower state that it found within 2 Å or behind a barrier under 0.3 eV. It then pulled it in up to 16 directions until it rested in a well 2 Å or more away, and relaxed up to six of those paths. r²SCAN ran up to four of the lowest. From r²SCAN's start, another learned potential then made bands to up to 32 points around the guest, and r²SCAN ran up to three of the lowest. Where r²SCAN met a lower start, both searches proposed again from there, for up to six rounds in all. r²SCAN's lowest band from the last start that moves the guest 1.8 Å or more is given, with any that ends in a well preferred.", "definitions": "The solution energy is the cell's with the guest, less the host's and that of an atom of the guest's element. Where the host relaxed to a lower state once the guest was taken out, that state is the reference (host_settled_by_eV). The barrier is the path's top over its start, and the top over the element is the sum of those two. Any settling of the glass along the path counts in its top and end. An element's reference is its crystal, relaxed in each functional: body-centred cubic Na. A rate is (kT/h) exp(−barrier/kT), with that prefactor assumed, for a guest that is already at the start. It ignores the hop back, and so is no rate of diffusion. Neighbours lie within 0.45 Å of the sum of the two covalent radii. Charges and volumes are Bader's, and are null where the program warned of unstable basins at or beside the guest, and for Be, whose charges proved erratic. Moments are Hirshfeld's, and in a host that is otherwise no magnet a small one on the cell alone may be an artefact. atoms_near lists those within 3.6 Å of the guest, by their x, y and z from it in Å. band is at the one k-point, and gives each image's distance of the guest from its start in Å, and its energy in eV. Of the other bands, an unfinished one was usually stopped as too high, so its top is no saddle, and one to no well ends under 0.05 eV below its top. band's_warnings are the program's own codes. estimated_change_at_a_relaxed_volume_eV comes from the pressures and the bulk modulus, and isn't included in any value.", "lab_check": "This missed its check. In 16 scored cases in Pd–Cu–Si and Fe–Ni–B glasses, the main method's mean barrier was on average 58% from the measured activation energy of diffusion (as tabulated by Faupel et al., Rev. Mod. Phys., 2003), and too low in all, where our mark was 25%. So these single hops' barriers and rates shouldn't be taken for those of long-range diffusion. Changes between guests in one glass were off by a mean of 0.84 eV, or 95% of their measured size, and 29 of the 45 over 0.3 eV had the right sign. No solution energy was checked.", "known_errors": "Sites differ, so in nitrides and carbides a case's mean solution energy has a standard error of about 0.24 eV (34% of its typical size), and its mean barrier one of 0.23 eV (18%). In other hosts those are 0.16 eV (26%) and 0.18 eV (16%). A missed path leaves a barrier too high, and a missed site leaves a solution energy too high and usually its barrier too low. A settling of the glass that no run exposed counts as binding, and leaves a solution energy too low. The later rounds of the search lowered the first round's top by over 0.1 eV in 161 of 791 voids. In 5% of hops the motion across the top is chiefly the host's, so the barrier of the guest's own step may differ. In 15 cases, a search twice as hard from another seed moved 90 solution energies by a mean of 0.24 eV (31% of their mean size): 22 down and 14 up by over 0.1 eV, and at worst by 2.0. It moved 88 barriers by a mean of 0.29 eV (22% of their mean size): 22 down and 24 up by over 0.1 eV, and at worst by 2.5. It moved those 15 cases' mean barriers by a mean of 0.16 eV (12% of their mean size). Going from the one k-point to the mesh moved 1309 barriers of voids and vacancies by a mean of 0.05 eV (5% of their mean size), and a 3×3×3 mesh then moved 16 voids' barriers by a mean of 0.02 eV (1% of their mean size). VASP's r²SCAN, on the same structures, differed from 23 barriers by a mean of 0.005 eV (0.5% of their mean size). The test of a top's order left 13 voids' barriers unchanged, 12 of them in metallic glasses. Three more, in trial cells of nitrides, gave no comparison, as the repeat found a lower start. No larger cell was tried.", "the_host": {"cells": "3 periodic cells with no surface, chosen from four or five for a low energy and no strong Bragg peak, though so small a cell can be partly ordered or demixed. Learned potentials quenched them from the melt (NEP89, under 1 GPa, at about 2 and 8 K/ps). The learned PET-MAD-S 1.6 annealed each briefly and kept whichever of 490 or more local disturbances, swaps of unlike atoms among them, lowered it, and r²SCAN relaxed it to about zero stress. Such a glass can still settle further, and a deposited film can be more porous, less pure or crystalline.", "atoms_in_a_cell": {"Pd": 80, "Si": 20}, "in_r²SCAN_without_spin": {"density_g_cm3": 10.2, "one_cell's_rough_bulk_modulus_GPa": 170, "states_at_the_Fermi_level_per_eV_and_atom": 0.42, "mean_Bader_charges_e": {"Pd": -0.27, "Si": 1.08}}}, "over_the_voids": {"solution_energy_eV": {"count": 6, "mean": {"PBEsol": 0.79, "RPBE": 0.55}, "methods'_agreement_beyond_0.05_eV": {"on_each_member's_sign": {"agree": 6, "disagree": 0}, "on_each_pair's_order": {"agree": 13, "disagree": 1, "too_close_to_tell": 1}}}, "barrier_eV": {"count": 6, "mean": {"RPBE": 0.86}, "r²SCAN's_standard_error": 0.13, "methods'_agreement_beyond_0.05_eV": {"on_each_member's_sign": {"agree": 6, "disagree": 0}, "on_each_pair's_order": {"agree": 12, "disagree": 1, "too_close_to_tell": 2}}}, "top_over_the_element_eV": {"count": 6, "mean": {"r²SCAN": 1.44, "PBEsol": 1.75, "RPBE": 1.41}, "r²SCAN's_standard_error": 0.1, "methods'_agreement_beyond_0.05_eV": {"on_each_member's_sign": {"agree": 6, "disagree": 0}, "on_each_pair's_order": {"agree": 7, "disagree": 4, "too_close_to_tell": 4}}}}, "voids": [{"cell": 1, "took_the_site_of_a_host_atom": "Pd", "solution_energy_eV": {"r²SCAN": 0.39, "PBEsol": 0.59, "RPBE": 0.46}, "barrier_eV": {"PBEsol": 1.56, "RPBE": 0.98}, "top_over_the_element_eV": {"PBEsol": 2.16}, "end_over_start_eV": {"PBEsol": 0.9, "RPBE": 0.66}, "log10_of_the_hop's_rate_per_s": {"100 °C": {"r²SCAN": -3.1, "PBEsol": -8.2, "RPBE": -0.3, "spread": 7.9}, "400 °C": {"r²SCAN": 4.3, "PBEsol": 1.4, "RPBE": 5.8, "spread": 4.4}}, "in_r²SCAN": {"start's_distance_from_the_void_Å": 1.7, "at_the_start": {"neighbours": {"Pd": {"count": 10, "shortest_Å": 2.56, "mean_Å": 2.87}, "Si": {"count": 2, "shortest_Å": 2.83, "mean_Å": 2.88}}, "charge_e": 0.77, "volume_Å³": 7.1, "moment_μB": 0.0}, "host_atoms_displaced_over_1_Å_at_the_start": {"Pd": 3, "Si": 1}, "rise_in_the_cell's_pressure_on_insertion_GPa": 2.14, "estimated_change_at_a_relaxed_volume_eV": {"solution_energy": -0.13, "barrier": -0.23}, "at_the_top": {"neighbours": {"Pd": {"count": 10, "shortest_Å": 2.55, "mean_Å": 2.91}, "Si": {"count": 1, "shortest_Å": 3.2, "mean_Å": 3.2}}, "charge_e": 0.77, "volume_Å³": 7.5, "moment_μB": 0.0}, "moving_most_across_the_top": "the guest", "at_the_end": {"neighbours": {"Pd": {"count": 11, "shortest_Å": 2.57, "mean_Å": 2.86}, "Si": {"count": 1, "shortest_Å": 2.94, "mean_Å": 2.94}}, "charge_e": 0.77, "volume_Å³": 7.0, "moment_μB": 0.0}, "jump_Å": 2.45, "neighbours_left_behind": 7, "other_atoms_that_moved_over_1_Å": ["Pd 2.3", "Si 1.9", "Pd 1.2"], "band": [[0.0, 0.0], [0.2, 0.12], [0.3, 0.44], [0.5, 0.77], [0.8, 1.0], [1.1, 1.12], [1.6, 1.05], [1.9, 0.92], [2.2, 0.86], [2.3, 0.75], [2.5, 0.68]], "other_bands'_tops_eV": ["1.19", "1.47 (to no well)", "1.53 (unfinished)"], "moved_with_spin": false, "rise_in_the_cell's_pressure_from_start_to_top_GPa": 1.44}}, {"cell": 1, "solution_energy_eV": {"r²SCAN": 0.53, "PBEsol": 0.78, "RPBE": 0.6}, "barrier_eV": {"r²SCAN": 1.05, "PBEsol": 1.02, "RPBE": 0.93}, "top_over_the_element_eV": {"PBEsol": 1.8, "RPBE": 1.53}, "end_over_start_eV": {"r²SCAN": 0.12, "RPBE": 0.09}, "log10_of_the_hop's_rate_per_s": {"100 °C": {"r²SCAN": -1.2, "PBEsol": -1.0, "RPBE": 0.3, "spread": 1.5}, "400 °C": {"r²SCAN": 5.3, "PBEsol": 5.5, "RPBE": 6.2, "spread": 0.9}}, "in_r²SCAN": {"start's_distance_from_the_void_Å": 0.8, "at_the_start": {"neighbours": {"Pd": {"count": 10, "shortest_Å": 2.61, "mean_Å": 2.81}, "Si": {"count": 3, "shortest_Å": 2.86, "mean_Å": 2.98}}, "charge_e": 0.77, "volume_Å³": 6.8, "moment_μB": 0.0}, "host_atoms_displaced_over_1_Å_at_the_start": {"Si": 1}, "rise_in_the_cell's_pressure_on_insertion_GPa": 2.17, "estimated_change_at_a_relaxed_volume_eV": {"solution_energy": -0.13, "barrier": -0.07}, "at_the_top": {"neighbours": {"Pd": {"count": 9, "shortest_Å": 2.61, "mean_Å": 2.82}, "Si": {"count": 3, "shortest_Å": 3.07, "mean_Å": 3.11}}, "charge_e": 0.77, "volume_Å³": 7.2, "moment_μB": 0.0}, "moving_most_across_the_top": "Pd, 2.7 Å from the guest", "at_the_end": {"neighbours": {"Pd": {"count": 12, "shortest_Å": 2.6, "mean_Å": 2.97}, "Si": {"count": 2, "shortest_Å": 2.94, "mean_Å": 2.99}}, "charge_e": 0.79, "volume_Å³": 7.4, "moment_μB": 0.0}, "jump_Å": 2.17, "neighbours_left_behind": 7, "other_atoms_that_moved_over_1_Å": ["Pd 2.4", "Pd 1.8", "Si 1.4"], "band": [[0.0, 0.0], [0.2, 0.13], [0.4, 0.43], [0.7, 0.98], [0.9, 1.09], [1.3, 0.97], [1.6, 0.83], [2.0, 0.59], [2.1, 0.38], [2.2, 0.22], [2.2, 0.12]], "other_bands'_tops_eV": ["1.14", "1.23", "1.24", "1.24 (unfinished)", "2.00 (unfinished)"], "moved_with_spin": false, "rise_in_the_cell's_pressure_from_start_to_top_GPa": 0.56}}, {"cell": 2, "barrier_eV": {"PBEsol": 0.88, "RPBE": 0.85}, "end_over_start_eV": {"PBEsol": -0.27}, "log10_of_the_hop's_rate_per_s": {"100 °C": {"r²SCAN": 0.1, "PBEsol": 1.0, "RPBE": 1.4, "spread": 1.3}, "400 °C": {"r²SCAN": 6.1, "PBEsol": 6.5, "RPBE": 6.8, "spread": 0.7}}, "in_r²SCAN": {"start's_distance_from_the_void_Å": 0.6, "at_the_start": {"neighbours": {"Pd": {"count": 10, "shortest_Å": 2.48, "mean_Å": 2.8}, "Si": {"count": 2, "shortest_Å": 3.0, "mean_Å": 3.0}}, "charge_e": 0.77, "volume_Å³": 6.8, "moment_μB": 0.0, "atoms_near": "Pd -0.07 -2.33 -0.86; Pd -0.67 0.59 2.37; Pd 0.25 2.51 0.58; Pd -0.56 1.55 -2.12; Pd -2.70 0.52 0.59; Pd 2.41 -0.83 -1.24; Pd 1.69 -1.72 1.55; Pd 2.68 1.14 0.63; Si 0.59 -0.99 -2.77; Si 1.59 2.13 -1.41; Pd -1.89 -0.79 -2.25; Pd -2.24 -2.14 0.87; Si -0.59 -1.81 2.71; Si 1.44 1.61 2.64"}, "host_atoms_displaced_over_1_Å_at_the_start": {}, "rise_in_the_cell's_pressure_on_insertion_GPa": 2.42, "estimated_change_at_a_relaxed_volume_eV": {"solution_energy": -0.16, "barrier": -0.04}, "at_the_top": {"neighbours": {"Pd": {"count": 12, "shortest_Å": 2.48, "mean_Å": 3.04}, "Si": {"count": 2, "shortest_Å": 2.78, "mean_Å": 2.89}}, "charge_e": 0.78, "volume_Å³": 7.2, "moment_μB": 0.0}, "moving_most_across_the_top": "the guest", "at_the_end": {"neighbours": {"Pd": {"count": 12, "shortest_Å": 2.67, "mean_Å": 3.04}, "Si": {"count": 1, "shortest_Å": 2.87, "mean_Å": 2.87}}, "charge_e": 0.79, "volume_Å³": 7.7, "moment_μB": 0.0}, "jump_Å": 4.05, "neighbours_left_behind": 10, "other_atoms_that_moved_over_1_Å": ["Pd 2.2", "Pd 1.7", "Pd 1.3"], "band": [[0.0, 0.0], [0.3, 0.37], [1.4, 0.9], [2.2, 0.5], [2.4, 0.4], [2.6, 0.47], [2.7, -0.08], [2.8, 0.46], [3.3, 0.59], [3.8, 0.15], [4.0, -0.15]], "other_bands'_tops_eV": ["0.90", "0.90", "0.93", "0.97", "1.29 (unfinished)"], "moved_with_spin": false, "rise_in_the_cell's_pressure_from_start_to_top_GPa": 0.3}}, {"cell": 2, "barrier_eV": {"RPBE": 0.81}, "end_over_start_eV": {"RPBE": 0.29}, "log10_of_the_hop's_rate_per_s": {"100 °C": {"r²SCAN": 2.8, "PBEsol": 2.8, "RPBE": 2.0, "spread": 0.8}, "400 °C": {"r²SCAN": 7.6, "PBEsol": 7.5, "RPBE": 7.1, "spread": 0.5}}, "in_r²SCAN": {"start's_distance_from_the_void_Å": 1.4, "at_the_start": {"neighbours": {"Pd": {"count": 12, "shortest_Å": 2.61, "mean_Å": 2.91}}, "charge_e": 0.77, "volume_Å³": 7.2, "moment_μB": 0.0}, "host_atoms_displaced_over_1_Å_at_the_start": {"Pd": 12, "Si": 5}, "rise_in_the_cell's_pressure_on_insertion_GPa": 2.81, "estimated_change_at_a_relaxed_volume_eV": {"solution_energy": -0.22, "barrier": -0.05}, "at_the_top": {"neighbours": {"Pd": {"count": 11, "shortest_Å": 2.51, "mean_Å": 2.98}, "Si": {"count": 1, "shortest_Å": 2.82, "mean_Å": 2.82}}, "charge_e": 0.77, "volume_Å³": 7.5, "moment_μB": 0.0}, "moving_most_across_the_top": "the guest", "at_the_end": {"neighbours": {"Pd": {"count": 12, "shortest_Å": 2.71, "mean_Å": 3.0}, "Si": {"count": 2, "shortest_Å": 2.96, "mean_Å": 2.99}}, "charge_e": 0.79, "volume_Å³": 7.5, "moment_μB": 0.0}, "jump_Å": 2.98, "neighbours_left_behind": 6, "other_atoms_that_moved_over_1_Å": ["Pd 3.0", "Pd 2.6", "Pd 2.4", "Pd 2.0", "Si 1.8", "Pd 1.6", "Pd 1.4", "Pd 1.3", "Pd 1.3", "Si 1.1", "Pd 1.1", "Si 1.1"], "band": [[0.0, 0.0], [0.2, 0.13], [0.4, 0.29], [0.6, 0.22], [0.4, 0.2], [0.8, 0.48], [1.7, 0.69], [2.3, 0.56], [2.6, 0.56], [2.9, 0.27], [3.0, 0.08]], "other_bands'_tops_eV": ["1.37", "1.53 (unfinished)", "1.55 (unfinished)", "1.72 (unfinished)", "1.78 (unfinished)"], "moved_with_spin": false, "rise_in_the_cell's_pressure_from_start_to_top_GPa": 0.33}}, {"cell": 3, "took_the_site_of_a_host_atom": "Pd", "log10_of_the_hop's_rate_per_s": {"100 °C": {"r²SCAN": -4.5, "PBEsol": -6.0, "RPBE": -3.3, "spread": 2.7}, "400 °C": {"r²SCAN": 3.5, "PBEsol": 2.7, "RPBE": 4.2, "spread": 1.5}}, "in_r²SCAN": {"start's_distance_from_the_void_Å": 1.8, "at_the_start": {"neighbours": {"Pd": {"count": 10, "shortest_Å": 2.68, "mean_Å": 2.88}, "Si": {"count": 2, "shortest_Å": 3.03, "mean_Å": 3.1}}, "charge_e": 0.78, "volume_Å³": 7.4, "moment_μB": 0.0}, "host_atoms_displaced_over_1_Å_at_the_start": {"Pd": 6, "Si": 2}, "rise_in_the_cell's_pressure_on_insertion_GPa": 2.26, "estimated_change_at_a_relaxed_volume_eV": {"solution_energy": -0.15, "barrier": -0.09}, "at_the_top": {"neighbours": {"Pd": {"count": 10, "shortest_Å": 2.65, "mean_Å": 2.96}, "Si": {"count": 2, "shortest_Å": 2.97, "mean_Å": 3.06}}, "charge_e": 0.79, "volume_Å³": 7.6, "moment_μB": 0.0}, "moving_most_across_the_top": "the guest", "at_the_end": {"neighbours": {"Pd": {"count": 11, "shortest_Å": 2.63, "mean_Å": 2.94}, "Si": {"count": 3, "shortest_Å": 2.8, "mean_Å": 2.93}}, "charge_e": 0.78, "volume_Å³": 7.2, "moment_μB": 0.0}, "jump_Å": 1.84, "neighbours_left_behind": 5, "other_atoms_that_moved_over_1_Å": ["Pd 1.8", "Pd 1.5", "Pd 1.5", "Pd 1.2", "Pd 1.1"], "band": [[0.0, 0.0], [0.0, 0.05], [0.0, 0.2], [0.2, 0.73], [0.3, 1.06], [0.5, 1.19], [0.7, 1.23], [1.1, 1.2], [1.7, 1.12], [1.8, 1.09]], "other_bands'_tops_eV": ["1.34", "1.67 (unfinished)", "1.73 (unfinished)", "1.81 (unfinished)", "2.19 (unfinished)"], "moved_with_spin": false, "rise_in_the_cell's_pressure_from_start_to_top_GPa": 0.61}}, {"cell": 3, "took_the_site_of_a_host_atom": "Pd", "log10_of_the_hop's_rate_per_s": {"100 °C": {"r²SCAN": 7.2, "PBEsol": 10.8, "RPBE": 7.4, "spread": 3.6}, "400 °C": {"r²SCAN": 10.0, "PBEsol": 12.0, "RPBE": 10.1, "spread": 2.0}}, "in_r²SCAN": {"start's_distance_from_the_void_Å": 1.5, "at_the_start": {"neighbours": {"Pd": {"count": 11, "shortest_Å": 2.57, "mean_Å": 2.92}, "Si": {"count": 3, "shortest_Å": 2.85, "mean_Å": 3.01}}, "charge_e": 0.78, "volume_Å³": 7.1, "moment_μB": 0.0}, "host_atoms_displaced_over_1_Å_at_the_start": {"Pd": 7}, "rise_in_the_cell's_pressure_on_insertion_GPa": 2.49, "estimated_change_at_a_relaxed_volume_eV": {"solution_energy": -0.18, "barrier": 0.06}, "at_the_top": {"neighbours": {"Pd": {"count": 10, "shortest_Å": 2.62, "mean_Å": 2.9}, "Si": {"count": 4, "shortest_Å": 2.71, "mean_Å": 2.92}}, "charge_e": 0.78, "volume_Å³": 7.0, "moment_μB": 0.0, "atoms_near": "Pd 0.10 1.74 1.95; Pd 1.03 -0.60 -2.37; Si -2.21 -0.92 -1.27; Pd 2.07 1.77 -0.04; Pd -1.99 -0.43 1.83; Pd 2.27 -1.62 0.71; Si 0.02 -2.64 1.15; Si 2.08 0.47 1.95; Pd -0.48 2.78 -0.71; Pd -1.16 0.98 -2.56; Pd -0.21 -2.77 -1.33; Pd -2.93 1.06 -0.36; Si 1.13 1.91 -2.32; Pd 0.63 -1.30 2.91; Pd -2.24 -2.71 0.34"}, "moving_most_across_the_top": "Pd, 2.7 Å from the guest", "at_the_end": {"neighbours": {"Pd": {"count": 10, "shortest_Å": 2.57, "mean_Å": 2.91}, "Si": {"count": 4, "shortest_Å": 2.83, "mean_Å": 2.92}}, "charge_e": 0.78, "volume_Å³": 6.9, "moment_μB": 0.0}, "jump_Å": 2.38, "neighbours_left_behind": 5, "other_atoms_that_moved_over_1_Å": ["Pd 2.3", "Pd 1.8", "Pd 1.5", "Pd 1.4", "Pd 1.3", "Pd 1.2", "Pd 1.2", "Si 1.2", "Pd 1.0"], "band": [[0.0, 0.0], [0.3, 0.09], [0.5, 0.17], [0.6, 0.3], [0.7, 0.25], [0.9, 0.26], [1.3, 0.41], [1.7, 0.49], [2.1, 0.21], [2.3, 0.22], [2.4, 0.06]], "other_bands'_tops_eV": ["0.69", "1.24 (unfinished)", "1.50 (unfinished)"], "moved_with_spin": false, "rise_in_the_cell's_pressure_from_start_to_top_GPa": -0.45}}], "run_times": ["a search for paths on the learned potential PET-MAD-S 1.6 (101 atoms): 5,497 s on 16 vCPUs (AMD EPYC).", "r²SCAN relaxations and elastic bands in our DFT code, for a guest in a void, 13 runs (101 atoms): 29 to 144 s each on one H100.", "searches for saddles and their ends with a learned potential, and not DFT, 6 runs (101 atoms): 37 to 94 s each on one shared H100.", "a search for paths on the learned potential PET-MAD-S 1.6 (101 atoms): 2,353 s on 4 vCPUs (AMD EPYC).", "searches for lower electronic states, and single points in r²SCAN, PBEsol and RPBE, in our DFT code, 7 runs (100 to 101 atoms): 33 to 101 s each on one H100.", "r²SCAN relaxation of an element's crystal in our DFT code (1 atoms): 8 s on 8 vCPUs (AMD EPYC).", "PBEsol relaxation of an element's crystal in our DFT code (1 atoms): 6 s on 8 vCPUs (AMD EPYC).", "RPBE relaxation of an element's crystal in our DFT code (1 atoms): 7 s on 8 vCPUs (AMD EPYC).", "searches for lower electronic states, and single points in r²SCAN, PBEsol and RPBE, in our DFT code, 2 runs (100 atoms): 31 to 34 s each on one H200."]}